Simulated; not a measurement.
{"formula": "La2MnRh4Sb3", "space_group": "P-4m2", "property": "magnetic ground state among collinear orders", "method": {"name": "r²SCAN", "program": "dft", "known_error": "On metals of V to Ni other than oxides and halides in our tests, it told rightly whether a magnet has a net moment or is an antiferromagnet in 82 of 96, made strong magnets' net moments 14% too large on average, and gave moments to 13 of 22 that have no magnetic order. Its competing phases and elements may have used any of our builds. Put on one zero, their energies agreed within 0.13 meV per atom in nine of ten, but about one magnetic run in fifty ended in another state."}, "notes": ["The moments are spins alone, and a site's is that within a sphere whose radius is about 0.4 of its atom's shortest bond.", "A label such as Rh1 counts that element's sites, in the structure's order.", "The polarisation is averaged over about 0.1 eV.", "Moments that are too large can reverse the polarisation's sign, as they do in iron.", "In our tests r²SCAN made most magnetic metals' net moments too large, a few by over half. A weak moment can be several times too large, and even a large one may not be real."], "caution": "Some of these results are doubtful; see the notes after them.", "values": {"magnetic_order": "ferrimagnetic", "kind_of_order_is_decided_in_this_method": true, "net_moment_μB_per_formula_unit": 0.3, "magnetisation_T": 0.017, "site_moments_μB": {"Mn": [3.94, -3.94], "Rh1": [0.3, 0.0], "Rh2": [0.28, -0.27]}, "spin_polarisation_at_fermi_level_percent": 13, "list_of_orders": [{"order": "spins opposed in all of the Mn–Mn pairs at 4.41 Å and none at 10.84 Å", "energy_meV_per_magnetic_atom": -118}, {"order": "the ground state's order (spins opposed in all of the Mn–Mn pairs at 4.41 Å and half at 10.84 Å)", "energy_meV_per_magnetic_atom": -110}, {"order": "spins opposed in all of the Mn–Mn pairs at 4.41 Å and all at 10.84 Å", "energy_meV_per_magnetic_atom": -108}, {"order": "spins opposed in half of the Mn–Mn pairs at 4.41 Å and all at 10.84 Å", "energy_meV_per_magnetic_atom": -72}, {"order": "parallel spins", "energy_meV_per_magnetic_atom": 0}]}, "structure": {"cell": {"a": 4.433, "c": 10.7}, "sites": [["La", "2g", 0, 0.5, 0.2478], ["Mn", "1a", 0, 0, 0], ["Rh", "1c", 0.5, 0.5, 0.5], ["Rh", "1d", 0, 0, 0.5], ["Rh", "2g", 0, 0.5, 0.8749], ["Sb", "1b", 0.5, 0.5, 0], ["Sb", "2g", 0, 0.5, 0.6338]], "relaxed_in": "r²SCAN", "starting_structure": "a calculated one from the Alexandria database"}, "ground_state": {"method": "r²SCAN", "program": "dft", "energy_above_hull_meV_per_atom": 0}, "notes_on_the_results": {"notes": ["By their coarse meshes of k-points, the list's energies can be several meV off.", "Spins are opposed in all of the Mn–Mn pairs at 4.43 Å and in none at 6.27 Å.", "This is the lowest state found from seven collinear starts. The list's distances and energies, per Mn, are from rougher runs with fewer k-points, on the structure relaxed from parallel spins. With the two compared states relaxed and with the full k-points, this state lies 132 meV per Mn below parallel spins. The order that is lowest in the list ends 4.6 meV per Mn above this one. The list leaves out further states, from −63 up.", "Its bands and formation energy have no values with spin–orbit coupling, since the further runs for that didn't find the crystal's magnetic state again.", "The sizes of their spin moments in μB with the coupling, and in brackets without it, are: Mn 3.93 (3.93), Rh 0.00 to 0.27 (0.01 to 0.28), net 0.24 (0.48) per formula unit."]}}